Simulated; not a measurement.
{"formula": "LaAu5Ga2Sn", "space_group": "P4/mmm", "property": "optical response and colour of a metal", "method": {"name": "r²SCAN", "program": "dft", "known_error": "In our tests on 21 metals, its reflectance near 633 nm missed the measured one by 4 percentage points in the median, but by 19 to 28 in copper, TiN and AuAl₂, and in an earlier test by 38 in VN."}, "notes": ["The spectrum is that of independent particles, without local fields or spin–orbit coupling. The free electrons' damping isn't calculated, but taken as 0.1 eV. The transitions between bands are smeared by 0.1 eV, and their lifetimes, which would smooth peaks and dips, are left out.", "A reflectance is a flat surface's at normal incidence, and the colour is that of its mirror reflection in daylight. They and ε are means over polarisations. The film is free-standing and has that mean ε, and the sunlight is AM1.5G. The sphere is far smaller than the wavelength, and a value for a range is a mean over photon energy.", "r²SCAN puts the filled d bands of Au too high, so any transitions from them begin too low, in a true metal by some tenths of an eV. r²SCAN misplaces the f levels of La, so the transitions from or to them are unreliable.", "The lowest plasmon is taken as the first energy at which ε₁ rises through zero with an ε₂ under 2, or under 5 if that zero is sharp. The strongest peak of energy loss can lie far higher. Over 8 eV ε₁ often grazes zero, so the plasmon can be many eV wide, and another zero could have counted. Its energy hasn't been tested against measurement."], "values": {"unscreened_plasma_energy_of_free_electrons_eV": 5.34, "least_unscreened_plasma_energy_over_polarisations_eV": 4.86, "polarisation_of_plasmon_and_onset": "across c", "lowest_plasmon_eV": 11.43, "interband_onset_eV": null, "reflectance_percent": {"450 nm": 55, "550 nm": 55, "633 nm": 55, "650 nm": 56}, "permittivity_at_633_nm": {"ε1": -2.5, "ε2": 18}, "interband_ε2": {"0.5 eV": 73, "0.75 eV": 43, "1 eV": 33, "1.25 eV": 30, "1.5 eV": 18, "2 eV": 18, "3 eV": 15, "5 eV": 5.6}, "plasmonic_quality_−ε1/ε2_at_633_nm": 0.14, "colour_CIELAB": {"L*": 79, "a*": 0, "b*": 0, "C*": 0}, "sunlight_absorbed_by_an_opaque_piece_percent": 36, "daylight_through_a_10_nm_film_percent": 24, "width_of_hyperbolic_range_eV": 0.0, "absorption_of_a_small_sphere_in_water_um2_per_um3": {"400 to 700 nm": 15, "700 to 1350 nm": 5.3}, "mean_interband_ε2_from_800_to_2500_nm": 36}, "structure": {"cell": {"a": 4.543, "c": 8.788}, "sites": [["La", "1a", 0, 0, 0], ["Au", "1d", 0.5, 0.5, 0.5], ["Au", "4i", 0, 0.5, 0.2797], ["Ga", "2h", 0.5, 0.5, 0.1421], ["Sn", "1b", 0, 0, 0.5]], "relaxed_in": "r²SCAN", "starting_structure": "a calculated one from the Alexandria database"}, "ground_state": {"method": "r²SCAN", "program": "dft", "energy_above_hull_meV_per_atom": 38, "magnetic_order": "none"}, "notes_on_the_results": {"notes": ["The free electrons' plasma energy is 5.34 eV (5.6 across c and 4.9 along c). The plasmon is given for light polarised across c, where the crystal conducts best. With the transitions between bands, the lowest plasmon lies at 11.43 eV, where that polarisation's ε₁ rises through zero and ε₂, with the free electrons' part, is 1.5.", "For light polarised across c, the ε₂ of the transitions between bands is already over 1 at 0.3 eV, the lowest energy that is looked at, so no onset is given. A clear window, in which it stays under 1 just above the plasmon, is looked for only where the plasmon lies under 5 eV.", "The absorption of a small sphere of it in water has no strong, clear peak between 0.5 and 5 eV, but rises to 95 μm² per μm³ by 5 eV. The sphere's plasmon needs ε₁ near −3.5 and a small ε₂."]}, "run_times": {"this_property": ["r²SCAN single point with independent-particle optics (9 atoms, 384 k-points, 192-point k-mesh for the optics, 140 bands, k·p interpolation between the k-points): 96 s on 4 vCPUs (AMD EPYC)."]}}